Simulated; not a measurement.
{"formula": "KAgC2", "space_group": "P4/mmm", "property": "effective masses", "method": {"name": "r²SCAN without spin–orbit coupling or phonons, as the bare bands' conductivity masses, averaged over each edge's carriers at 300 K", "program": "The DFT code and BoltzTraP2 26.3.1", "known_error": "In our tests against HSE06 with spin–orbit coupling, r²SCAN's mean masses were 8% off for the electrons of 12 semiconductors and 13% off for the holes of nine, which were mostly too light."}, "notes": ["A carrier's mass is the harmonic mean over directions.", "The distance to the next band is the least at one k-point, among the states within 0.1 eV of the edge.", "The remaining notes are on the crystal's structure and ground state.", "In an intermetallic compound, boride, carbide or silicide of a transition metal, the gap in r²SCAN can be too wide as well as too narrow."], "structure": {"cell": {"a": 4.25, "c": 5.297}, "sites": [["K", "1a", 0, 0, 0], ["Ag", "1d", 0.5, 0.5, 0.5], ["C", "2h", 0.5, 0.5, 0.117]], "relaxed_in": "r²SCAN", "starting_structure": "a calculated one from the Materials Project"}, "values": {"electron_mass_mₑ": 0.56, "electron_masses_by_direction_mₑ": {"in the ab plane": 0.78, "along c": 0.36}, "electron_density_of_states_mass_mₑ": 1.2, "effective_density_of_conduction_states_at_300_K_per_cm3": 3.2e+19, "conduction_bottom_at": "R", "distance_to_the_next_conduction_band_eV": 2.0, "hole_mass_mₑ": 1.3, "hole_masses_by_direction_mₑ": {"in the ab plane": 1.6, "along c": 0.97}, "hole_density_of_states_mass_mₑ": 2.0, "effective_density_of_valence_states_at_300_K_per_cm3": 6.9e+19, "valence_top_at": "M", "distance_to_the_next_valence_band_eV": 0.0}, "ground_state": {"method": "r²SCAN", "program": "dft", "energy_above_hull_meV_per_atom": 346, "magnetic_order": "none"}, "run_times": {"this_property": ["r²SCAN single point with band energies, 6 runs (4 atoms, 96 k-points): from 7 s (bands at 63 k-points) to 21 s (bands at 320 k-points) on 4 vCPUs (Intel Xeon), summing to 77 s.", "BoltzTraP2, band interpolation and Boltzmann transport (4 atoms, 4 bands, 635 irreducible k-points): 27 s on 4 vCPUs (Intel Xeon).", "Together these used 6.9 vCPU-minutes."]}}